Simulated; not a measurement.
{"property": "binding of a point defect to a dislocation", "host": "SiC", "host_structure": "zinc-blende", "dislocation": "30° Shockley partial", "burgers_vector": "1/6⟨112⟩, 1.78 Å long", "line": "⟨110⟩", "glide_plane": "{111}", "core": "Si core", "form": "glide set, with its core atoms paired along the line", "defect": "interstitial Ni", "series": ["Interstitials at the 30° Shockley partial (Si core) in 3C-SiC, by defect", "Interstitial Ni at the dislocations of 3C-SiC, by dislocation"], "definition": "The defect's energy in the perfect crystal less that at its best place found at the core, each over the same cell without it, so that a positive value means attraction. The defect is defined by the atoms added and removed, and may take any shape. The main value has the Fermi level at the middle of each method's own gap, and on each side the charge that HSE06 makes stable there, among those found. The cores' own bands keep their filling.", "cell": "A periodic cell of 576 atoms, 12.3 Å long along the line, has two straight dislocations of opposite sign, joined by a ribbon of intrinsic stacking fault. Each lies 15 Å from the nearest other, and the cell was strained to cancel its mean stress, except along the line. The two cores are chemically unlike. One dislocation takes the defect.", "method": "Plane-wave PAW DFT in our DFT code, at 0 K, with no vibrations or spin–orbit coupling. Every run has a cutoff of 330 eV (the middle of its fade, and below the program's default for many elements) and Gaussian smearing of 0.01 eV. r²SCAN relaxed the structures, at its own lattice. The values in HSE06 and a dielectric-dependent r²SCAN hybrid (15.3% exact exchange, which is 1/ε∞ in r²SCAN) are single points on those. Each supercell's energy follows our DFT code's search for lower electronic states, magnetic ones included. The reference is a perfect supercell of 576 atoms with the same length along the line. Forces are under 0.02 eV/Å, at the k-point (¼, ¼, ¼). Charged cells have Kumagai and Oba's correction, with r²SCAN's static permittivity (a mean of 9.8), and the two cells are aligned by the potential at the atoms farthest from the cores. A charge counts only where our own test finds its carriers bound to the defect, and not spread through the cell or along a core. A carrier that only a hybrid's own relaxation would trap is missed.", "search": "At the core the learned potential PET-OMat made 96 relaxations, from unlike hollows and other places and from random leaps. At each charge of the main search another learned potential relaxed 76 starts. In 152 more in all, the interstitial had changed places with a near atom. DFT relaxed 17 structures: the lowest of those, and at other charges its own lowest and some with a bond opened. The perfect crystal was searched likewise, with 4 in DFT.", "known_errors": "This kind of calculation missed its small check against measurements. In Si, r²SCAN binds neutral O 44% and neutral B 90% more strongly than measured, and neutral Au 53% more weakly, though measurements average over sites. A weaker check of sites, mostly against images of nitride alloys, passed with 9 of 10: in eight cases in GaN, AlN and diamond (four from one experiment) r²SCAN puts the solute on the observed side of the core, as its size alone would, and in GaN it picks the dislocation that gathers more Al, but not the one that gathers more Mg. Binding energies in other hosts, and the charge levels, are unchecked. In 15 repeats, a cell with 1.8 times the atoms changed r²SCAN's binding by 0.025 eV (3%) on average, and by up to 0.08 eV (20%) for a charged dopant in GaAs. In 5, a longer line changed it by 0.016 eV (1%) on average. In 29 random cases, two searches from different seeds, one twice as wide and neither with exchanges of atoms, gave main values within 0.05 eV in 25. For a vacancy and an interstitial in SiC they differed by 0.6 and 0.7 eV (19 and 66%). In 6 cases the energy at some charge differed by over 0.1 eV, so the other charges and the levels are less sure. On 67 bindings in 14 semiconductors, r²SCAN in VASP differed by 0.024 eV (2%) on average, and at most by 0.18 eV (43%), for Cu in InP. That leaves out five in which VASP ended in another spin state, and those in which it gave no value. In 58 tests of r²SCAN, PBEsol and RPBE on small cells, these settings gave forces within 0.5% of those at 600 eV with the default cores.", "charge": {"at_the_core": 1, "in_the_perfect_crystal": 0}, "binding_energy_eV": {"r²SCAN": 1.18, "HSE06": 1.76, "dielectric-dependent r²SCAN hybrid": 1.61}, "agreement": "All find attraction. They span 0.58 eV, or 38% of their mean size.", "by_charge": {"+3": {"r²SCAN at the core": "4 C + 4 Si at 2.02–2.40 Å, 1.0 μB, but not stable while the clean core is neutral, so the core itself may hold these carriers", "r²SCAN in the perfect crystal": "not calculated"}, "+2": {"r²SCAN at the core": "4 C + 5 Si at 2.06–2.52 Å, 0.0 μB, but not stable while the clean core is neutral, so the core itself may hold these carriers", "r²SCAN in the perfect crystal": "4 C + 6 Si at 1.93–2.32 Å, 2.0 μB, and metastable, as freeing carriers to a band gains 0.18 eV"}, "+1": {"r²SCAN at the core": "4 C + 4 Si at 2.04–2.43 Å, 1.0 μB", "r²SCAN in the perfect crystal": "4 C + 5 Si at 1.91–2.32 Å, 1.0 μB", "binding_eV": {"r²SCAN": 1.81, "HSE06": 2.17}}, "0": {"r²SCAN at the core": "4 C + 5 Si at 2.06–2.50 Å, 0.0 μB", "r²SCAN in the perfect crystal": "4 C + 6 Si at 1.98–2.26 Å, 0.0 μB", "binding_eV": {"r²SCAN": 1.05, "HSE06": 1.11}}, "−2": {"r²SCAN at the core": "leaves electrons in a band", "r²SCAN in the perfect crystal": "not calculated"}}, "charge_levels": {"about": "Transitions between the charges that count, in eV above the perfect crystal's valence edge, so with no shallow, hydrogen-like ones. HSE06 has only the charges that r²SCAN makes stable, or nearly so, in or near its gap, at the core or in the crystal. The core's are given only within the window in which the clean core stays neutral, as judged by the clean array's bands and by opening a bond to trap two carriers.", "r²SCAN": {"crystal's_gap": 1.72, "in_the_perfect_crystal": {"+1/0": 0.23}, "window": [0.49, 1.72], "at_the_core": {"+1/0": 0.99}, "binding_eV_with_the_Fermi_level_at_the_window's_ends": [1.55, 1.05]}, "HSE06": {"crystal's_gap": 2.23, "in_the_perfect_crystal": {"+1/0": 0.7}, "window": [0.77, 2.23], "at_the_core": {"+1/0": 1.76}, "binding_eV_with_the_Fermi_level_at_the_window's_ends": [2.1, 1.11]}}, "by_place": {"about": "r²SCAN's binding at each unlike place that it relaxed, with the charge 0 there and in the perfect crystal.", "columns": ["x from the core's middle (Å)", "y", "the clean site's volume (% over the crystal's)", "nearest atoms", "binding (eV)"], "rows": [[-0.2, -0.7, 5.5, "4 C + 5 Si at 2.06–2.50 Å", 1.05], [0.8, 1.4, 2.3, "4 C + 5 Si at 2.00–2.37 Å", 0.38], [-0.8, -1.0, 3.7, "3 C + 5 Si at 1.96–2.38 Å", 0.24]]}, "structures_in_r²SCAN": {"about": "Of the main states. Atoms are given in Å from the guest, with z along the line, and at the core y normal to {111}. The crystal's nearest neighbours are 1.89 Å apart. An interstitial's clean site is the six nearest atoms of the clean cell. A Löwdin charge depends on its basis, and suits only a comparison of the two places.", "clean_core": {"period_ang": 6.16, "in_6.16_ang_of_line": {"rings_of_3_4_5_or_7_atoms": {"5": 3}, "atoms_without_their_four_usual_neighbours": {"Si bonded to 3 C and 1 Si": 2}}, "shortest_and_longest_bonds_ang": {"Si–C": [1.84, 2.0], "Si–Si": [2.37, 2.37]}, "least_and_greatest_bond_angle_deg": [91, 124]}, "at_the_core": {"ang_from_the_core's_middle": 0.5, "side": "away from the extra half-plane (stretched)", "clean_site's_Voronoi_volume_percent_over_the_crystal's": 7.6, "electron's_potential_energy_at_the_clean_site_over_the_far_atoms'_eV": -0.01, "nearest_atoms": "4 C + 4 Si at 2.04–2.43 Å", "host_atoms_that_moved_over_0.3_bonds": 0, "Lowdin_charge_e": 0.82, "moment_added_to_the_cell_muB": 1.0, "guest's_Hirshfeld_moment_muB": 0.73, "charge_correction_eV": 0.1, "atoms": ["Ni 0.00 0.00 0.00", "C 1.52 0.24 1.35", "C -1.66 0.26 -1.19", "Si -0.05 1.16 -1.91", "C 1.57 0.22 -1.69", "Si -0.09 1.13 2.04", "C -0.50 -2.23 0.73", "Si -1.50 -1.65 -0.95", "Si 1.38 -1.69 1.06", "C -1.72 0.23 1.86", "Si 2.48 0.90 -0.17", "Si -2.61 0.90 0.33", "Si 1.35 -1.67 -2.05", "Si -1.49 -1.63 2.18", "C 2.26 -2.31 -0.50", "C -0.05 2.93 -1.45", "C -0.50 -2.23 -2.38", "C -0.07 2.92 1.65"]}, "in_the_perfect_crystal": {"nearest_atoms": "4 C + 6 Si at 1.98–2.26 Å", "host_atoms_that_moved_over_0.3_bonds": 0, "Lowdin_charge_e": 0.7, "moment_added_to_the_cell_muB": 0.0, "relaxation_volume_from_the_cell's_pressure_ang3": 8.5, "atoms": ["Ni 0.00 0.00 0.00", "C -0.94 0.66 -1.62", "C -0.94 0.66 1.62", "C 1.87 0.66 0.00", "C 0.00 -1.99 0.00", "Si 0.92 1.31 -1.60", "Si 0.92 1.31 1.60", "Si -0.92 -1.31 -1.60", "Si -0.93 -1.31 1.60", "Si 1.85 -1.31 0.00", "Si -1.85 1.31 0.00"]}}, "run_times": ["r²SCAN relaxation of the host alone in the dipole's cell, with a search for lower electronic states, in our DFT code (576 atoms): 290 s on 16 vCPUs (AMD EPYC).", "a search of a defect's sites and shapes, with the learned potential PET-OMat, 2 runs (576 atoms): 353 to 596 s each on 16 vCPUs (AMD EPYC, Intel Xeon).", "r²SCAN relaxation of the defect in the dipole's cell, with a search for lower electronic states, in our DFT code, 17 runs (577 atoms): 26 to 50 s each on one H100.", "relaxations with a learned potential, and not DFT, 15 runs (577 atoms): 7 to 32 s each on one shared H100.", "r²SCAN relaxation of the host after the guest has left, in the dipole's cell, with a search for lower electronic states, in our DFT code, 3 runs (576 atoms): 19 to 22 s each on one H100.", "HSE06 single point of the defect in the dipole's cell, with a search for lower electronic states, in our DFT code, 3 runs (577 atoms): 39 to 41 s each on one H100.", "HSE06 single point of the host alone in the dipole's cell, with a search for lower electronic states, in our DFT code (576 atoms): 27 s on one H200.", "r²SCAN relaxation of carriers that the clean core traps, in the dipole's cell, with a search for lower electronic states, in our DFT code, 2 runs (576 atoms): 298 to 303 s each on 16 vCPUs (AMD EPYC).", "HSE06 single point of carriers that the clean core traps, in the dipole's cell, with a search for lower electronic states, in our DFT code (576 atoms): 28 s on one H200.", "dielectric-dependent r²SCAN hybrid single point of the defect in the dipole's cell, with a search for lower electronic states, in our DFT code (577 atoms): 55 s on one H100.", "dielectric-dependent r²SCAN hybrid single point of the host alone in the dipole's cell, with a search for lower electronic states, in our DFT code (576 atoms): 38 s on one H200.", "r²SCAN relaxation of the host alone in the perfect supercell, with a search for lower electronic states, in our DFT code (576 atoms): 245 s on 16 vCPUs (AMD EPYC).", "r²SCAN relaxation of the defect in the perfect supercell, with a search for lower electronic states, in our DFT code, 4 runs (577 atoms): 22 to 64 s each on one H100.", "HSE06 single point of the defect in the perfect supercell, with a search for lower electronic states, in our DFT code, 3 runs (577 atoms): 41 to 115 s each on one H100.", "HSE06 single point of the host alone in the perfect supercell, with a search for lower electronic states, in our DFT code (576 atoms): 29 s on one H200.", "dielectric-dependent r²SCAN hybrid single point of the defect in the perfect supercell, with a search for lower electronic states, in our DFT code (577 atoms): 48 s on one H100.", "dielectric-dependent r²SCAN hybrid single point of the host alone in the perfect supercell, with a search for lower electronic states, in our DFT code (576 atoms): 36 s on one H200."]}